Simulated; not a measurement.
{"formula": "Na4CdU3N8", "space_group": "R-3m", "property": "point defect", "of": {"defect": "Ni on U's site"}, "method": {"name": "HSE06 supercell at one k-point, with the atoms held where r²SCAN left them after a search in PBEsol, and corrected for its size", "program": "VASP 6.6.1, with our DFT code for the band gap and the permittivities, and pydefect 0.10.1 for the correction", "known_error": "Twelve levels of V to Ni in five semiconductors, none an oxide or halide, lay 0.2 eV too near the valence band on average and up to 0.75."}, "notes": ["Charges from +4 to −4 were calculated, in a supercell of 64 atoms whose images lie 9.7 Å apart. There, at one mean-value k-point, away from Γ, VASP relaxed 47 defect structures with PBEsol, and then, with r²SCAN, the best at each charge that the defect held. A relaxation stops, often at its first step in the second functional, once it is predicted to gain under 4 meV more in the first or 8 meV in the second, and that gain is counted. One that runs out of steps may have up to 50 meV left. The size correction (after Kumagai and Oba) uses a static permittivity of 9 to 30 by axis.", "Only the nearest neighbours are listed, so longer bonds may be left out.", "The remaining notes are on the crystal's structure and ground state.", "One of its competing phases is an azide, and r²SCAN makes azides too stable beside N₂. So an azide can seem stable though the real one would release energy by giving off N₂.", "In our tests against measurement, r²SCAN bound U₂N₃ too strongly, by 0.12 to 0.15 eV per atom, though it had UN's formation energy right.", "With spin–orbit coupling a gap in r²SCAN is usually too narrow, so it needn't be nearer the real one than the gap without."], "caution": "Some of these results are doubtful; see the notes after them.", "structure": {"cell": {"a": 6.901, "c": 16.82}, "sites": [["Na", "3a", 0, 0, 0], ["Na", "9e", 0.5, 0, 0], ["Cd", "3b", 0, 0, 0.5], ["U", "9d", 0.5, 0, 0.5], ["N", "6c", 0, 0, 0.23], ["N", "18h", 0.1482, 0.8518, 0.1037]], "relaxed_in": "r²SCAN", "starting_structure": "a calculated one from the Alexandria database"}, "values": {"host_band_gap_eV": 2.27, "stable_charges": null, "transition_levels": [{"charges": "+3/+1", "above_valence_band_eV": 0.16, "below_conduction_band_eV": 2.11}, {"charges": "+1/-1", "above_valence_band_eV": null, "below_conduction_band_eV": null}, {"charges": "-1/-4", "above_valence_band_eV": null, "below_conduction_band_eV": null}]}, "ground_state": {"method": "r²SCAN", "program": "our DFT code", "energy_above_hull_meV_per_atom": 27, "magnetic_order": "none"}, "notes_on_the_results": {"notes": ["VASP then ran HSE06 on eight of the defect's structures and on the perfect cell, with the atoms held. Those are the states that were stable in r²SCAN or might become so, with any other spin that lay lowest in PBEsol but that neither of the two could hold, and the hybrid hasn't tested any other charge. The valence-band top is the perfect cell's highest level, moved by r²SCAN's step from its k-point to the true top, and the gap of 2.3 eV is HSE06's by our DFT code. These values leave out spin–orbit coupling, which narrows the ground state's gap by 0.21 eV.", "The study in r²SCAN has these doubts. The closed shell at a charge of −2 came out unstable beside a stable open one, from whose structure it wasn't started. So a lower form or spin of it may have been missed, and its energy and levels aren't settled. That charge may be the lowest in mid-gap, so the energy there isn't settled. The hybrid ran only on its structures, so a level beside a charge of −2 isn't settled here either.", "At a charge of 0 it was run only without spin, between two states that have spin. So a lower state there may have been missed, and the level that skips it isn't settled.", "As the Fermi level rises through the gap, the defect's charge seems to go from +3 to +1, then −1, then −4. (+3/+1) lies 0.16 eV above the valence-band top and 2.11 eV below the conduction-band bottom. It takes more than one electron at once (negative U), and there the charge +2 lies 0.29 eV higher. (+1/−1) isn't settled, and came out 1.41 eV above the valence-band top and 0.86 eV below the conduction-band bottom. It takes more than one electron at once, but there the charge 0 lies 0.09 eV higher, so near that a negative U isn't shown. (−1/−4) isn't settled, and came out 1.44 eV above the valence-band top and 0.84 eV below the conduction-band bottom. It takes more than one electron at once (negative U), and there the charge −2 lies 0.77 eV higher and −3 lies 0.69 eV higher.", "Counting from the valence-band top, the study from r²SCAN's energies, in the same gap, has (+3/+1) at 0.37 eV; (+1/0) at 1.07 eV; (0/−1) at 1.19 eV; (−1/−4) at 1.52 eV. Not all of that study's levels are settled.", "At a charge of −4, with two unpaired electrons and 82% of the atoms' spin on one Ni, it has 6 N at 2.31 to 2.43 Å, where U had 6 N at 2.17 to 2.26 Å. At a charge of −1, with one unpaired electron and 90% of the atoms' spin on two N and two U, it has 5 N at 1.89 to 2.31 Å, where U had 6 N at 2.17 to 2.26 Å (of which 1 N is now 3.12 Å away), and lies 0.5 Å off the site, and 2 N atoms have moved 0.9 Å towards the defect's site, and two N have formed a bond of 1.30 Å. At a charge of +1, with one unpaired electron and 72% of the atoms' spin on one Ni, it has 5 N at 1.87 to 2.06 Å, where U had 6 N at 2.17 to 2.26 Å (of which 1 N is now 3.16 Å away), and lies 0.6 Å off the site, and 2 N atoms have moved 0.9 to 1.1 Å off their sites, and two N have formed a bond of 1.20 Å. At a charge of +3, with three unpaired electrons and 47% of the atoms' spin on one Ni, it has 4 N at 1.80 to 2.07 Å, where U had 6 N at 2.17 to 2.26 Å (of which 2 N are now 2.85 to 3.09 Å away), and lies 0.6 Å off the site, and one N atom has moved 2.3 Å off its site, and two N have formed a bond of 1.17 Å.", "At a charge of +3, HSE06 leaves a force of 2.3 eV/Å, net of any in the perfect cell, on an atom, so that state might gain up to some tenths of an eV by relaxing.", "Where Ni has a partly filled d or f shell, its levels are less sure, since its structures and spins come from semilocal functionals, and a hybrid too can misplace such a shell. Much of the conduction-band bottom lies on U, whose 5f levels r²SCAN misplaces, so the defect's levels are less sure than usual. That near the valence-band top, and at so high a charge, (+3/+1) may not lie in the gap at all, given the error of the correction for the cell's size.", "In r²SCAN another spin lay about as low at a charge of +1. The hybrid may not have been run with that spin, so such a charge may be more stable than it seems here.", "The remaining notes are on the crystal's structure and ground state.", "At its size, the gap in r²SCAN is typically 20 to 40% too narrow, by our tests, and can be under half the real one."]}, "run_times": {"this_property": ["Our DFT code, r²SCAN single point (16 atoms, 50 k-points): 9 s on 4 vCPUs (Intel Xeon).", "Our DFT code, HSE06 single point (16 atoms, 4×4×4 k-mesh): 36 s on 16 vCPUs (Intel Xeon).", "Our DFT code, r²SCAN single point with band energies (16 atoms, 108 k-points, bands at 4 k-points): 18 s on 4 vCPUs (Intel Xeon).", "Our DFT code, r²SCAN DFPT Γ-point phonons, permittivity and Born charges with their ground state (16 atoms, 98 k-points, 256-point k-mesh for the field's response in a reduced basis): 19 min on 16 vCPUs (Intel Xeon).", "pydefect, finite-size charge corrections, 62 runs: 2 to 3 s each on 4 vCPUs, summing to 2.5 min.", "Its runs, timed or not, include those on the perfect crystal, and the semilocal search for the defect's structures."]}}